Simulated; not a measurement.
{"formula": "U4RuPt", "space_group": "P1", "property": "magnetic ground state among collinear orders", "method": {"name": "r²SCAN", "program": "dft", "known_error": "On compounds of Ce, Yb and the actinides in our tests, it told rightly whether a magnet has a net moment or is an antiferromagnet in 29 of 41, and gave moments to 30 of 43 that have no magnetic order. Its competing phases and elements may have used any of our builds. Put on one zero, their energies agreed within 0.13 meV per atom in nine of ten, but about one magnetic run in fifty ended in another state."}, "notes": ["The moments are spins alone, and a site's is that within a sphere whose radius is about 0.4 of its atom's shortest bond.", "A label such as U1 counts that element's sites, in the structure's order.", "The values with spin–orbit coupling rest on a further run, with no atom moved and the spins started along c. All the others leave it out. A small change in an actinide's spin doesn't show that the coupling matters little.", "A partly filled 5f shell has several states in r²SCAN, and a calculation can end in one that is up to 0.1 eV per atom above the lowest, with another gap and another ranking of the magnetic orders. In our tests, r²SCAN's volumes for metals with moments on uranium ran from 4% too small to 7% too large.", "The moments on uranium are the spins alone, without the orbital moment, which opposes the spin and is usually as large or larger. The real moments on uranium, and their order, may be quite different, and in many such metals they vanish.", "DFT can miss strong correlation in the 5f bands of uranium, so the real states at the Fermi level may be quite different.", "r²SCAN can give a metal moments that are too large, or that the real one lacks, and can choose the wrong order."], "caution": "Some of these results are doubtful; see the notes after them.", "values": {"magnetic_order": "antiferromagnetic", "kind_of_order_is_decided_in_this_method": false, "net_moment_μB_per_formula_unit": 0.0, "site_moments_μB": {"U1": [0.74, -0.74], "U2": [0.88, -0.88], "U3": [1.26, -1.26], "U4": [0.84, -0.84], "Ru": [0.09, -0.09]}, "with_spin_orbit": {"sizes_of_spin_moments_μB": {"U": {"from": 0.57, "to": 1.09}}}, "without_it_on_the_same_k_points": {"sizes_of_spin_moments_μB": {"U": {"from": 0.74, "to": 1.26}}}, "list_of_orders": [{"order": "the ground state's order (spins opposed in none of the U2–U4 pairs at 2.58 Å, all of the U1–U4 pairs at 2.62 Å, all of the U2–U3 pairs at 2.65 Å and none at 3.31 Å)", "energy_meV_per_magnetic_atom": -16.2}, {"order": "spins opposed in none of the U2–U4 pairs at 2.58 Å, all of the U1–U4 pairs at 2.62 Å, all of the U2–U3 pairs at 2.65 Å and all at 3.31 Å", "energy_meV_per_magnetic_atom": -14.5}, {"order": "spins opposed in none of the U2–U4 pairs at 2.58 Å, none of the U1–U4 pairs at 2.62 Å, all of the U2–U3 pairs at 2.65 Å and none at 3.31 Å", "energy_meV_per_magnetic_atom": -5.8}, {"order": "parallel spins", "energy_meV_per_magnetic_atom": 0}, {"order": "spins opposed in all of the U2–U4 pairs at 2.58 Å, none of the U1–U4 pairs at 2.62 Å, none of the U2–U3 pairs at 2.65 Å and none at 3.31 Å", "energy_meV_per_magnetic_atom": 1.8}]}, "structure": {"cell": {"a": 4.514, "b": 5.309, "c": 5.378, "alpha": 80.76, "beta": 69.87, "gamma": 78.68}, "sites": [["U", "1a", 0, 0, 0], ["U", "1a", 0.0673, 0.592, 0.5639], ["U", "1a", 0.3193, 0.0169, 0.3219], ["U", "1a", 0.4135, 0.5853, 0.8565], ["Ru", "1a", 0.6501, 0.1045, 0.6682], ["Pt", "1a", 0.7504, 0.4812, 0.2293]], "relaxed_in": "r²SCAN", "starting_structure": "a calculated one from the Alexandria database"}, "ground_state": {"method": "r²SCAN", "program": "dft", "energy_above_hull_meV_per_atom": 51}, "notes_on_the_results": {"notes": ["By their coarse meshes of k-points, the list's energies can be several meV off.", "The magnetic order is undecided, since the lowest states are too close to rank with confidence. One of them has a net moment of 0.3 μB per formula unit, and the values are for another. Spins are parallel out to 2.56 Å, and opposed in all of the U1–U4 pairs at 2.62 Å and in none of the U1–U3 pairs at 2.63 Å. The spins form (010) layers 2.2 to 3.0 Å apart, two up and two down.", "This is the lowest state found from 35 collinear starts. The list's distances and energies, per U, are from rougher runs with fewer k-points, on the structure relaxed from parallel spins. With the two compared states relaxed and with the full k-points, this state lies 19.4 meV per U below parallel spins. The list leaves out further states, from −3.7 up."]}}